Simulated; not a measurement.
{"formula": "K5H3Br2", "space_group": "C2/m", "property": "electric field gradients and quadrupole couplings", "method": {"name": "r²SCAN+rVV10", "program": "dft", "known_error": "In our tests on 74 crystals, 83 quadrupole couplings of various elements lay typically 10% from the measured ones, and within 25% four times in five, though small ones can be far off."}, "notes": ["The gradients are for atoms at rest. Vzz is the tensor's principal value of largest size. A coupling is the size of eQVzz/h, for the isotope's tabulated quadrupole moment Q (Stone, IAEA, INDC(NDS)-0833, 2021). A site's number counts its element's sites in the structure's order.", "Our tests had no ²H.", "The remaining notes are on the crystal's structure and ground state.", "The gap in r²SCAN+rVV10 is typically 20 to 30% too narrow, by our tests."], "caution": "Some of these results are doubtful; see the notes after them.", "structure": {"cell": {"a": 14.731, "b": 4.292, "c": 10.59, "beta": 124.72}, "sites": [["K", "2a", 0, 0, 0], ["K", "4i", 0.0817, 0, 0.4086], ["K", "4i", 0.3083, 0, 0.182], ["H", "2d", 0, 0.5, 0.5], ["H", "4i", 0.1142, 0, 0.8764], ["Br", "4i", 0.3256, 0, 0.733]], "relaxed_in": "r²SCAN+rVV10", "starting_structure": "a calculated one from the Alexandria database"}, "values": {"sites": {"K1": {"Vzz_1e21_V_per_m2": -2.69, "asymmetry": 0.1, "isotope": "39K", "quadrupole_coupling_size_MHz": 3.92, "highest_NQR_line_MHz": 1.96}, "K2": {"Vzz_1e21_V_per_m2": -0.79, "asymmetry": 0.6, "isotope": "39K", "quadrupole_coupling_size_MHz": 1.15, "highest_NQR_line_MHz": 0.608}, "K3": {"Vzz_1e21_V_per_m2": -1.0, "asymmetry": 0.06, "isotope": "39K", "quadrupole_coupling_size_MHz": 1.45, "highest_NQR_line_MHz": 0.726}, "H1": {"Vzz_1e21_V_per_m2": -0.021, "asymmetry": 0.8, "isotope": "2H", "quadrupole_coupling_size_MHz": 0.0015, "highest_NQR_line_MHz": 0.0014}, "H2": {"Vzz_1e21_V_per_m2": 0.029, "asymmetry": 0.63, "isotope": "2H", "quadrupole_coupling_size_MHz": 0.002, "highest_NQR_line_MHz": 0.0018}, "Br": {"Vzz_1e21_V_per_m2": -0.72, "asymmetry": 0.87, "Vzz_axis": "along b", "isotope": "79Br", "quadrupole_coupling_size_MHz": 5.38, "highest_NQR_line_MHz": 3.01}}}, "ground_state": {"method": "r²SCAN+rVV10", "program": "dft", "energy_above_hull_meV_per_atom": 17, "magnetic_order": "none"}, "notes_on_the_results": {"notes": ["By Löwdin's projections, Br's p orbital along the axis of Vzz holds 1.93 electrons, and the two across it 1.93 each on average. These counts move charge from anions to cations, so they compare only between sites with like neighbours, and to about 0.03 electron. In our tests an imbalance of under 0.2 electron followed the gradient poorly.", "Where the asymmetry is near 1, Vzz's sign and axis say little."]}, "run_times": {"this_property": ["r²SCAN+rVV10 single point with electric field gradients (10 atoms, 144 k-points): 3 s on 16 vCPUs (AMD EPYC).", "r²SCAN+rVV10 single point (10 atoms, 144 k-points): 4 s on 16 vCPUs (AMD EPYC).", "Together these used 1.9 vCPU-minutes."]}}